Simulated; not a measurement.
{"formula": "Sc2GeSe", "space_group": "R-3m", "property": "orbital make-up of the electronic states", "method": {"name": "r²SCAN, with Löwdin's projections of the states", "program": "our DFT code", "known_error": "In our tests on 61 crystals, our DFT code and VASP agreed within 0.05 eV on a centre and 1 point on a share nine times in ten, but another choice of orbitals often changes a share by 10 to 60% of itself, and typically moves a centre by 0.1 eV, or by 0.3 for an early metal's d and 0.7 for a metal's p."}, "notes": ["Our DFT code projects the states on free atoms' orbitals, made orthogonal by Löwdin's method, and our own script averages over energy, so counts and shares are approximate.", "A shell's centre is the mean energy of the middle 80% of its filled states, over all its element's atoms, and its marks are the means around their 10% and 90% points. Its count includes its share of the bonds, so a formally empty shell has one too.", "Energies are from the Fermi level, and states are counted down to −17 eV. A shell may have gaps between its marks, so its centre is a mean and needn't be a level. Weight in a distant band can pull a mark far out, and the centre too.", "Densities of states are of both spins, and are converged to about 5%, except beside narrow peaks and in dips. Those at the Fermi level are averaged over about 0.1 eV, so beside a steep edge they take in its tail.", "The rest of the states lies in shells that aren't named, such as most elements' outer s, or in no orbital, as between the atoms. Most metals' empty p shells aren't projected on, so their neighbours' counts and shares take in part of that weight.", "The d shell of Sc is wide enough to take in part of the neighbours' states, so its weight in the filled states and at the Fermi level can be too high.", "These states are calculated without spin–orbit coupling, which would split Se 4p."], "structure": {"cell": {"a": 3.874, "c": 19.297}, "sites": [["Sc", "6c", 0, 0, 0.2547], ["Ge", "3a", 0, 0, 0], ["Se", "3b", 0, 0, 0.5]], "relaxed_in": "r²SCAN", "starting_structure": "a calculated one from the Alexandria database"}, "values": {"filled_shells": {"Sc 3d": {"electrons_per_atom": 1.8, "centre_eV": -2.31, "lower_mark_eV": null, "upper_mark_eV": -0.6}, "Ge 4s": {"electrons_per_atom": 1.5, "centre_eV": -8.18, "lower_mark_eV": -8.9, "upper_mark_eV": -6.7}, "Ge 4p": {"electrons_per_atom": 3.4, "centre_eV": -1.69, "lower_mark_eV": -3.7, "upper_mark_eV": -0.6}, "Se 4p": {"electrons_per_atom": 4.8, "centre_eV": -4.2, "lower_mark_eV": -5.3, "upper_mark_eV": -2.7}}, "states_at_the_fermi_level_per_eV_per_atom": 0.15, "mean_states_per_eV_per_atom_in_ranges_from_the_fermi_level": {"−1.5 to 0 eV": 0.55, "−0.3 to 0 eV": 0.17, "0 to 0.3 eV": 0.15, "0 to 1.5 eV": 0.35}, "shares_at_the_fermi_level_percent": {"Sc 3d": 65, "Ge 4p": 24, "Se 4p": 7, "the rest": 3}, "states_at_the_fermi_level_per_eV_per_atom_of_its_element": {"Sc 3d": 0.19, "Ge 4s": 0.0, "Ge 4p": 0.14, "Se 4p": 0.043}}, "ground_state": {"method": "r²SCAN", "program": "our DFT code", "energy_above_hull_meV_per_atom": 2, "magnetic_order": "none"}, "notes_on_the_results": {"notes": ["Part of Sc 3d lies far down, among the s bands, which pull its lower mark down to −6.8 eV, so that isn't given as a value.", "Within 1.5 eV of the Fermi level the density of states, per eV and atom and averaged over about 0.1 eV, is highest (0.94) at −1.45 eV. It stays above half of that from −1.88 to −0.48 eV. Within 1.5 eV of the Fermi level it is lowest (0.14) at +0.05 eV."]}, "run_times": {"this_property": ["Our DFT code, r²SCAN single point with density of states (4 atoms, 11×11×11 k-mesh, 20×20×20 k-mesh for the density of states): 12 s on 16 vCPUs (AMD EPYC)."]}}